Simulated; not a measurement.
{"material": "Si₀.₉₃₇₅Sn₀.₀₆₂₅/Si₀.₂₅Ge₀.₇₅ on Si₀.₂₅Ge₀.₇₅(001)", "family": "junctions of silicon, germanium and tin", "design": {"substrate": "Si0.25Ge0.75", "face": "001", "first": "Si0.9375Sn0.0625", "second": "Si0.25Ge0.75"}, "junction": "Si₀.₉₃₇₅Sn₀.₀₆₂₅/Si₀.₂₅Ge₀.₇₅ on Si₀.₂₅Ge₀.₇₅(001)", "substrate": "Si0.25Ge0.75", "face": "001", "method": "VASP. Each layer is strained to the substrate's lattice and relaxed in r²SCAN+rVV10. Its band edges are HSE06's, plus the shift that spin–orbit coupling gives the valence edge in r²SCAN. A superlattice of the two, relaxed in r²SCAN, lines them up. An alloy's conduction edge is the centre of its lowest unfolded valley. Its valence edge comes from the centre of its cell's three top levels, split again by the standard three-band formula, with its parents' calculated splitting under this strain and the cell's own strength of spin–orbit coupling.", "check_against_measurements": {"summary": "Against 19 measured junctions on (001), the barrier for holes missed by 0.10 eV on average, which passed narrowly. Most were measured by only one laboratory each, 17 have pure silicon as one side, and only three differ in tin, by up to 10%. The four barriers for electrons all join silicon to alloys with at most 35% germanium, so those in germanium-rich or tin alloys are unchecked, as are junctions of germanium with its tin alloys, the (110) face and the gaps.", "properties": {"barrier for holes": {"bar": "met", "least_change_taken_as_resolved": "0.2 eV"}, "barrier for electrons": {"bar": "missed, with only four measured junctions against the six needed, though those were 0.05 eV off on average", "least_change_taken_as_resolved": "0.2 eV"}}}, "limits": "The atoms are at rest and the interfaces abrupt. Each layer is taken as coherent and uniform, whether or not it could be grown so. This method's gaps are mostly too small, by up to about 0.3 eV in cubic III–V compounds, 0.5 in cubic II–VI ones and 0.9 in ZnO, so it can close a narrow gap that is really open. Against the centre of the top levels in cells of 256 atoms, in r²SCAN without spin–orbit coupling, an alloy's valence edge was mostly within 0.04 eV, but up to 0.12 too low in alloys of very unlike anions, whose highest, partly localised level lay up to 0.18 above it. The small cell also mixes the valleys, so the conduction edge can lie 0.3 eV above the cell's lowest level, and is then uncertain by about 0.1.", "definition": "A barrier is the step in energy that a carrier meets in passing from the first layer into the second, as the mean of the superlattice's two interfaces. For electrons it is the second layer's conduction edge less the first's, and for holes the first layer's valence edge less the second's.", "barriers_eV": {"HSE06": {"electrons": 0.555, "holes": -0.266}, "HSE06 with spin–orbit coupling": {"electrons": 0.555, "holes": -0.334}}, "alignment_as_calculated": "of type II, with electrons in the first layer and holes in the second, whose edges lie 0.37 eV apart", "first_layer": {"material": "Si0.9375Sn0.0625", "cell": "one special quasirandom structure of 32 atoms", "unstrained_a_by_Vegards_law_A": 5.5, "mean_strain_in_plane_percent": 1.75, "strain_along_growth_axis_percent": -1.39, "mean_tensile_stress_in_plane_GPa": 2.9, "mean_bond_lengths_A": {"Si–Si": 2.38, "Si–Sn": 2.541}, "band_gap_eV": {"HSE06": 0.714, "HSE06 with spin–orbit coupling": 0.704}, "HSE06_valleys_above_conduction_edge_eV": {"Δ": [0.32, 0.32, 0.0], "X": [0.44, 0.41, 0.14], "L": [0.98, 1.0, 1.0, 0.98], "Γ": [2.12]}, "splitting_of_top_two_valence_bands_from_its_parents_under_this_strain_eV": 0.193, "small_cells_own_highest_level_above_the_valence_edge_eV": -0.025, "structure_before_relaxing": {"cell_A": [[7.914, 0.0, 0.0], [0.0, 7.914, 0.0], [0.0, 0.0, 10.823]], "symbols": ["Si", "Si", "Si", "Si", "Si", "Si", "Si", "Si", "Si", "Si", "Si", "Si", "Si", "Si", "Si", "Si", "Si", "Si", "Si", "Si", "Si", "Sn", "Si", "Si", "Si", "Si", "Si", "Si", "Si", "Si", "Si", "Sn"], "positions_A": [[0.0, 0.0, 0.676], [1.978, 0.0, 2.029], [1.978, 1.978, 3.382], [0.0, 1.978, 4.735], [0.0, 0.0, 6.088], [1.978, 0.0, 7.44], [1.978, 1.978, 8.793], [0.0, 1.978, 10.146], [0.0, 3.957, 0.676], [1.978, 3.957, 2.029], [1.978, 5.935, 3.382], [0.0, 5.935, 4.735], [0.0, 3.957, 6.088], [1.978, 3.957, 7.44], [1.978, 5.935, 8.793], [0.0, 5.935, 10.146], [3.957, 0.0, 0.676], [5.935, 0.0, 2.029], [5.935, 1.978, 3.382], [3.957, 1.978, 4.735], [3.957, 0.0, 6.088], [5.935, 0.0, 7.44], [5.935, 1.978, 8.793], [3.957, 1.978, 10.146], [3.957, 3.957, 0.676], [5.935, 3.957, 2.029], [5.935, 5.935, 3.382], [3.957, 5.935, 4.735], [3.957, 3.957, 6.088], [5.935, 3.957, 7.44], [5.935, 5.935, 8.793], [3.957, 5.935, 10.146]]}, "structure_after_relaxing": {"cell_A": [[7.914, 0.0, 0.0], [0.0, 7.914, 0.0], [0.0, 0.0, 10.847]], "symbols": ["Si", "Si", "Si", "Si", "Si", "Si", "Si", "Si", "Si", "Si", "Si", "Si", "Si", "Si", "Si", "Si", "Si", "Si", "Si", "Si", "Si", "Sn", "Si", "Si", "Si", "Si", "Si", "Si", "Si", "Si", "Si", "Sn"], "positions_A": [[0.0, 0.004, 0.677], [1.964, 0.021, 2.057], [1.959, 1.998, 3.39], [0.018, 1.993, 4.716], [0.111, 0.015, 5.976], [1.954, 0.019, 7.422], [1.972, 1.985, 8.813], [0.015, 1.999, 10.198], [0.023, 3.954, 0.707], [1.964, 3.939, 2.063], [1.979, 5.917, 3.362], [0.019, 5.917, 4.713], [0.003, 3.934, 6.073], [1.958, 3.942, 7.428], [1.863, 5.936, 8.711], [0.026, 5.914, 10.193], [3.959, 0.118, 0.771], [5.952, 0.021, 2.06], [5.953, 1.978, 3.417], [3.936, 1.993, 4.722], [3.839, -0.002, 6.008], [5.951, 0.018, 7.434], [5.935, 2.094, 8.914], [3.938, 2.003, 10.203], [3.942, 3.846, 0.803], [5.954, 3.938, 2.066], [5.933, 5.938, 3.39], [3.936, 5.919, 4.719], [3.953, 3.957, 6.102], [5.957, 3.931, 7.433], [6.06, 5.811, 8.813], [3.939, 5.92, 10.192]]}}, "second_layer": {"material": "Si0.25Ge0.75", "cell": "one special quasirandom structure of 32 atoms", "unstrained_a_by_Vegards_law_A": 5.596, "mean_strain_in_plane_percent": 0.0, "strain_along_growth_axis_percent": -0.19, "mean_tensile_stress_in_plane_GPa": 0.2, "mean_bond_lengths_A": {"Ge–Ge": 2.441, "Si–Ge": 2.403, "Si–Si": 2.367}, "band_gap_eV": {"HSE06": 1.003, "HSE06 with spin–orbit coupling": 0.925}, "HSE06_valleys_above_conduction_edge_eV": {"Δ": [0.05, 0.04, 0.0], "X": [0.18, 0.15, 0.09], "L": [0.11, 0.12, 0.1, 0.13], "Γ": [0.69]}, "splitting_of_top_two_valence_bands_from_its_parents_under_this_strain_eV": 0.0, "small_cells_own_highest_level_above_the_valence_edge_eV": 0.003, "structure_before_relaxing": {"cell_A": [[7.914, 0.0, 0.0], [0.0, 7.914, 0.0], [0.0, 0.0, 11.192]], "symbols": ["Ge", "Ge", "Ge", "Ge", "Si", "Ge", "Ge", "Ge", "Ge", "Ge", "Ge", "Ge", "Si", "Si", "Ge", "Ge", "Ge", "Ge", "Ge", "Si", "Ge", "Ge", "Ge", "Ge", "Ge", "Ge", "Si", "Ge", "Si", "Ge", "Si", "Si"], "positions_A": [[0.0, 0.0, 0.7], [1.978, 0.0, 2.098], [1.978, 1.978, 3.498], [0.0, 1.978, 4.896], [0.0, 0.0, 6.296], [1.978, 0.0, 7.694], [1.978, 1.978, 9.094], [0.0, 1.978, 10.492], [0.0, 3.957, 0.7], [1.978, 3.957, 2.098], [1.978, 5.935, 3.498], [0.0, 5.935, 4.896], [0.0, 3.957, 6.296], [1.978, 3.957, 7.694], [1.978, 5.935, 9.094], [0.0, 5.935, 10.492], [3.957, 0.0, 0.7], [5.935, 0.0, 2.098], [5.935, 1.978, 3.498], [3.957, 1.978, 4.896], [3.957, 0.0, 6.296], [5.935, 0.0, 7.694], [5.935, 1.978, 9.094], [3.957, 1.978, 10.492], [3.957, 3.957, 0.7], [5.935, 3.957, 2.098], [5.935, 5.935, 3.498], [3.957, 5.935, 4.896], [3.957, 3.957, 6.296], [5.935, 3.957, 7.694], [5.935, 5.935, 9.094], [3.957, 5.935, 10.492]]}, "structure_after_relaxing": {"cell_A": [[7.914, 0.0, 0.0], [0.0, 7.914, 0.0], [0.0, 0.0, 11.171]], "symbols": ["Ge", "Ge", "Ge", "Ge", "Si", "Ge", "Ge", "Ge", "Ge", "Ge", "Ge", "Ge", "Si", "Si", "Ge", "Ge", "Ge", "Ge", "Ge", "Si", "Ge", "Ge", "Ge", "Ge", "Ge", "Ge", "Si", "Ge", "Si", "Ge", "Si", "Si"], "positions_A": [[-0.004, -0.005, 0.7], [1.989, -0.004, 2.1], [2.006, 1.983, 3.525], [-0.0, 1.983, 4.945], [-0.008, -0.012, 6.29], [1.959, -0.006, 7.651], [1.974, 2.008, 9.035], [-0.0, 1.987, 10.468], [-0.008, 3.963, 0.706], [1.984, 3.962, 2.094], [1.974, 5.932, 3.51], [-0.024, 5.93, 4.917], [0.017, 3.968, 6.311], [1.984, 3.962, 7.631], [2.005, 5.904, 9.051], [-0.023, 5.928, 10.438], [3.963, -0.035, 0.668], [5.927, -0.027, 2.13], [5.909, 1.987, 3.533], [3.957, 2.009, 4.921], [3.965, 0.02, 6.262], [5.955, -0.028, 7.68], [5.94, 1.983, 9.057], [3.958, 1.982, 10.46], [3.967, 3.992, 0.674], [5.931, 3.985, 2.125], [5.938, 5.928, 3.517], [3.979, 5.905, 4.894], [3.938, 3.94, 6.284], [5.928, 3.983, 7.657], [5.91, 5.93, 9.072], [3.979, 5.932, 10.431]]}}, "superlattice_before_relaxing": {"cell_A": [[7.914, 0.0, 0.0], [0.0, 7.914, 0.0], [0.0, 0.0, 33.027]], "symbols": ["Si", "Si", "Si", "Si", "Si", "Si", "Si", "Si", "Si", "Si", "Si", "Si", "Si", "Si", "Si", "Si", "Si", "Si", "Si", "Si", "Si", "Sn", "Si", "Si", "Si", "Si", "Si", "Si", "Si", "Si", "Si", "Sn", "Si", "Si", "Si", "Si", "Si", "Si", "Si", "Si", "Si", "Si", "Si", "Si", "Si", "Si", "Si", "Si", "Ge", "Ge", "Ge", "Ge", "Si", "Ge", "Ge", "Ge", "Ge", "Ge", "Ge", "Ge", "Si", "Si", "Ge", "Ge", "Ge", "Ge", "Ge", "Si", "Ge", "Ge", "Ge", "Ge", "Ge", "Ge", "Si", "Ge", "Si", "Ge", "Si", "Si", "Ge", "Ge", "Ge", "Ge", "Ge", "Ge", "Ge", "Ge", "Ge", "Ge", "Ge", "Si", "Ge", "Ge", "Si", "Ge"], "positions_A": [[0.0, 0.004, 0.677], [1.964, 0.021, 2.057], [1.959, 1.998, 3.39], [0.018, 1.993, 4.716], [0.111, 0.015, 5.976], [1.954, 0.019, 7.422], [1.972, 1.985, 8.813], [0.015, 1.999, 10.198], [0.023, 3.954, 0.707], [1.964, 3.939, 2.063], [1.979, 5.917, 3.362], [0.019, 5.917, 4.713], [0.003, 3.934, 6.073], [1.958, 3.942, 7.428], [1.863, 5.936, 8.711], [0.026, 5.914, 10.193], [3.959, 0.118, 0.771], [5.952, 0.021, 2.06], [5.953, 1.978, 3.417], [3.936, 1.993, 4.722], [3.839, 7.912, 6.008], [5.951, 0.018, 7.434], [5.935, 2.094, 8.914], [3.938, 2.003, 10.203], [3.942, 3.846, 0.803], [5.954, 3.938, 2.066], [5.933, 5.938, 3.39], [3.936, 5.919, 4.719], [3.953, 3.957, 6.102], [5.957, 3.931, 7.433], [6.06, 5.811, 8.813], [3.939, 5.92, 10.192], [0.0, 0.004, 11.524], [1.964, 0.021, 12.904], [1.959, 1.998, 14.236], [0.018, 1.993, 15.563], [0.023, 3.954, 11.553], [1.964, 3.939, 12.91], [1.979, 5.917, 14.209], [0.019, 5.917, 15.56], [3.959, 0.118, 11.617], [5.952, 0.021, 12.907], [5.953, 1.978, 14.264], [3.936, 1.993, 15.569], [3.942, 3.846, 11.65], [5.954, 3.938, 12.913], [5.933, 5.938, 14.236], [3.936, 5.919, 15.565], [7.91, 7.909, 16.97], [1.989, 7.91, 18.37], [2.006, 1.983, 19.796], [7.913, 1.983, 21.215], [7.906, 7.902, 22.56], [1.959, 7.908, 23.921], [1.974, 2.008, 25.305], [7.914, 1.987, 26.738], [7.906, 3.963, 16.976], [1.984, 3.962, 18.364], [1.974, 5.932, 19.78], [7.89, 5.93, 21.187], [0.017, 3.968, 22.581], [1.984, 3.962, 23.901], [2.005, 5.904, 25.321], [7.891, 5.928, 26.708], [3.963, 7.879, 16.938], [5.927, 7.887, 18.4], [5.909, 1.987, 19.803], [3.957, 2.009, 21.191], [3.965, 0.02, 22.532], [5.955, 7.886, 23.95], [5.94, 1.983, 25.327], [3.958, 1.982, 26.73], [3.967, 3.992, 16.944], [5.931, 3.985, 18.395], [5.938, 5.928, 19.787], [3.979, 5.905, 21.164], [3.938, 3.94, 22.554], [5.928, 3.983, 23.927], [5.91, 5.93, 25.342], [3.979, 5.932, 26.701], [7.91, 7.909, 28.141], [1.989, 7.91, 29.541], [2.006, 1.983, 30.967], [7.913, 1.983, 32.386], [7.906, 3.963, 28.147], [1.984, 3.962, 29.535], [1.974, 5.932, 30.952], [7.89, 5.93, 32.358], [3.963, 7.879, 28.11], [5.927, 7.887, 29.572], [5.909, 1.987, 30.974], [3.957, 2.009, 32.362], [3.967, 3.992, 28.115], [5.931, 3.985, 29.567], [5.938, 5.928, 30.958], [3.979, 5.905, 32.336]]}, "superlattice_after_relaxing": {"cell_A": [[7.914, 0.0, 0.0], [0.0, 7.914, 0.0], [0.0, 0.0, 33.027]], "symbols": ["Si", "Si", "Si", "Si", "Si", "Si", "Si", "Si", "Si", "Si", "Si", "Si", "Si", "Si", "Si", "Si", "Si", "Si", "Si", "Si", "Si", "Sn", "Si", "Si", "Si", "Si", "Si", "Si", "Si", "Si", "Si", "Sn", "Si", "Si", "Si", "Si", "Si", "Si", "Si", "Si", "Si", "Si", "Si", "Si", "Si", "Si", "Si", "Si", "Ge", "Ge", "Ge", "Ge", "Si", "Ge", "Ge", "Ge", "Ge", "Ge", "Ge", "Ge", "Si", "Si", "Ge", "Ge", "Ge", "Ge", "Ge", "Si", "Ge", "Ge", "Ge", "Ge", "Ge", "Ge", "Si", "Ge", "Si", "Ge", "Si", "Si", "Ge", "Ge", "Ge", "Ge", "Ge", "Ge", "Ge", "Ge", "Ge", "Ge", "Ge", "Si", "Ge", "Ge", "Si", "Ge"], "positions_A": [[-0.007, -0.003, 0.755], [1.986, -0.007, 2.06], [1.99, 2.008, 3.344], [0.024, 1.998, 4.667], [0.114, 0.025, 5.954], [1.948, 0.023, 7.415], [1.971, 1.986, 8.808], [0.021, 2.003, 10.194], [-0.018, 3.957, 0.73], [1.987, 3.96, 2.002], [1.984, 5.902, 3.364], [0.021, 5.911, 4.713], [0.005, 3.923, 6.059], [1.954, 3.937, 7.423], [1.86, 5.935, 8.701], [0.032, 5.911, 10.189], [3.963, 0.016, 0.728], [5.926, 0.001, 2.078], [5.922, 1.979, 3.404], [3.929, 1.998, 4.727], [3.834, 7.913, 6.009], [5.955, 0.022, 7.428], [5.936, 2.097, 8.917], [3.932, 2.009, 10.202], [3.973, 3.939, 0.703], [5.925, 3.953, 2.07], [5.927, 5.932, 3.412], [3.932, 5.912, 4.732], [3.951, 3.954, 6.11], [5.961, 3.926, 7.429], [6.063, 5.807, 8.81], [3.933, 5.916, 10.189], [0.004, 0.006, 11.508], [1.96, 0.027, 12.894], [1.95, 1.965, 14.28], [-0.012, 1.97, 15.602], [0.037, 3.953, 11.558], [1.958, 3.934, 12.958], [1.978, 5.952, 14.224], [-0.004, 5.948, 15.548], [3.957, 0.122, 11.608], [5.958, 0.025, 12.883], [5.968, 1.976, 14.243], [3.972, 1.972, 15.551], [3.928, 3.844, 11.664], [5.96, 3.937, 12.896], [5.939, 5.942, 14.201], [3.964, 5.945, 15.537], [7.9, 7.906, 16.959], [1.988, 7.92, 18.357], [2.001, 1.988, 19.791], [7.913, 1.986, 21.217], [7.906, 7.9, 22.557], [1.958, 7.908, 23.924], [1.974, 2.012, 25.31], [7.916, 1.992, 26.753], [7.907, 3.969, 16.928], [1.982, 3.956, 18.339], [1.979, 5.931, 19.757], [7.893, 5.929, 21.174], [0.018, 3.972, 22.581], [1.985, 3.962, 23.902], [2.005, 5.901, 25.327], [7.892, 5.921, 26.722], [3.973, 7.911, 16.931], [5.927, 7.888, 18.403], [5.914, 1.995, 19.794], [3.959, 2.013, 21.183], [3.965, 0.021, 22.528], [5.956, 7.885, 23.954], [5.941, 1.985, 25.336], [3.956, 1.984, 26.741], [3.966, 3.963, 16.912], [5.935, 3.987, 18.368], [5.935, 5.923, 19.776], [3.978, 5.902, 21.157], [3.938, 3.94, 22.553], [5.928, 3.985, 23.931], [5.91, 5.929, 25.351], [3.978, 5.929, 26.71], [7.915, 7.907, 28.149], [1.988, 7.905, 29.561], [2.012, 1.974, 30.995], [7.908, 1.97, 32.398], [7.905, 3.963, 28.18], [1.992, 3.964, 29.571], [1.978, 5.938, 30.994], [7.878, 5.941, 32.389], [3.958, 7.876, 28.118], [5.927, 7.885, 29.571], [5.901, 1.966, 30.993], [3.962, 1.97, 32.406], [3.967, 3.994, 28.134], [5.923, 3.983, 29.602], [5.935, 5.945, 30.977], [3.992, 5.942, 32.381]]}, "run_times": ["r²SCAN+rVV10 relaxation of a strained layer in VASP, 2 runs (32 atoms): 1,118 to 1,491 s each on 16 vCPUs (AMD EPYC).", "r²SCAN and HSE06 levels of a strained layer in VASP, 2 runs (32 atoms): 625 to 3,359 s each on 16 vCPUs (AMD EPYC).", "r²SCAN levels of a strained layer, without and with spin–orbit coupling, in VASP, 2 runs (32 atoms): 264 to 682 s each on 16 vCPUs (Intel Xeon).", "r²SCAN relaxation of the superlattice in VASP (96 atoms): 741 s on 60 vCPUs (AMD EPYC)."]}